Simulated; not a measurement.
{"formula": "ScPtSi", "space_group": "P-6m2", "property": "optical response and colour of a metal", "method": {"name": "r²SCAN", "program": "dft", "known_error": "In our tests on 21 metals, its reflectance near 633 nm missed the measured one by 4 percentage points in the median, but by 19 to 28 in copper, TiN and AuAl₂, and in an earlier test by 38 in VN."}, "notes": ["The spectrum is that of independent particles, without local fields or spin–orbit coupling. The free electrons' damping isn't calculated, but taken as 0.1 eV. The transitions between bands are smeared by 0.1 eV, and their lifetimes, which would smooth peaks and dips, are left out.", "The lowest plasmon is taken as the first energy at which ε₁ rises through zero with an ε₂ under 2, or under 5 if that zero is sharp. The strongest peak of energy loss can lie far higher. Over 8 eV ε₁ often grazes zero, so the plasmon can be many eV wide, and another zero could have counted. Its energy hasn't been tested against measurement."], "caution": "The crystal's structure or ground state is in some doubt; see the notes after the results.", "values": {"unscreened_plasma_energy_of_free_electrons_eV": 4.31, "least_unscreened_plasma_energy_over_polarisations_eV": 3.8, "polarisation_of_plasmon_and_onset": "along c", "lowest_plasmon_eV": 14.9, "interband_onset_eV": null, "reflectance_percent": {"450 nm": 52, "550 nm": 49, "633 nm": 49, "650 nm": 49}, "permittivity_at_633_nm": {"ε1": 3.0, "ε2": 12}, "interband_ε2": {"0.5 eV": 27, "0.75 eV": 17, "1 eV": 17, "1.25 eV": 18, "1.5 eV": 17, "2 eV": 11, "3 eV": 12, "5 eV": 11}, "colour_CIELAB": {"L*": 75, "a*": 1, "b*": -1, "C*": 1}, "sunlight_absorbed_by_an_opaque_piece_percent": 49, "daylight_through_a_10_nm_film_percent": 28, "width_of_hyperbolic_range_eV": 0.0, "absorption_of_a_small_sphere_in_water_um2_per_um3": {"400 to 700 nm": 14, "700 to 1350 nm": 6.4}, "mean_interband_ε2_from_800_to_2500_nm": 19}, "structure": {"cell": {"a": 4.205, "c": 6.522}, "sites": [["Sc", "1a", 0, 0, 0], ["Sc", "1b", 0, 0, 0.5], ["Pt", "2h", "1/3", "2/3", 0.2397], ["Si", "2i", "2/3", "1/3", 0.2864]], "relaxed_in": "r²SCAN", "starting_structure": "a calculated one from the Alexandria database"}, "ground_state": {"method": "r²SCAN", "program": "dft", "energy_above_hull_meV_per_atom": 76, "magnetic_order": "none"}, "notes_on_the_results": {"notes": ["A reflectance is a flat surface's at normal incidence, and the colour is that of its mirror reflection in daylight. They and ε are means over polarisations. The film is free-standing, and the sunlight is AM1.5G. The sphere is far smaller than the wavelength, and a value for a range is a mean over photon energy.", "The crystal is so anisotropic that the film is calculated from the whole tensor of ε, and not from its mean. The film's value is the daylight that passes through flat grains which are much wider than the wavelength, averaged over all their orientations, for unpolarised light that falls face on. A single crystal 10 nm thick would pass 24 to 31%, depending on its orientation. A film whose grains are far smaller than its thickness would pass 28%, by Bruggeman's effective medium. We haven't tested either model of the grains against a measured film, and grains of a size between them can give a value outside both.", "The free electrons' plasma energy is 4.31 eV (3.8 across c and 5.2 along c). The plasmon is given for light polarised along c, where the crystal conducts best. That polarisation's ε₁ first rises through zero at 0.94 eV, but with an ε₂ of 26 that is too damped to count as a plasmon. The lowest zero that is sharp, or has little loss, is the plasmon at 14.90 eV.", "Up to 8 eV, the mean ε₂ of the transitions between bands has a local peak of 20 at 2.6 eV. For light polarised along c, the ε₂ of the transitions between bands is already over 1 at 0.3 eV, the lowest energy that is looked at, so no onset is given. A clear window, in which it stays under 1 just above the plasmon, is looked for only where the plasmon lies under 5 eV.", "At 633 nm, by axis, ε is 12 + 10i across c and −15 + 16i along c. Depending on the polarisation, it reflects 38% across c and 71% along c, a contrast of 33 points.", "The absorption of a small sphere of it in water has no strong, clear peak between 0.5 and 5 eV, but rises to 45 μm² per μm³ by 5 eV. The sphere's plasmon needs ε₁ near −3.5 and a small ε₂.", "From 1.57 eV to 3.30 eV, ε₁ is negative for one polarisation and positive for another, and that is the widest of several such stretches. But to count as hyperbolic it has to be larger in size than ε₂ in both, and no such range is 0.05 eV wide. Within that stretch it comes nearest at 2.00 eV, where ε is 13 + 10i across c and −13 + 14i along c.", "The remaining notes are on the crystal's structure and ground state.", "The crystal lies 76 meV per atom above another structure of this formula, one from the Materials Project in space group Pnma."]}, "run_times": {"this_property": ["r²SCAN single point with independent-particle optics (6 atoms, 700 k-points, 85 bands, k·p interpolation between the k-points): 46 s on 4 vCPUs (Intel Xeon)."]}}